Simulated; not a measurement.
{"formula": "ZnInGeAs3", "space_group": "Cm", "property": "point defect", "of": {"defect": "Ge vacancy"}, "method": {"name": "HSE06 supercell at one k-point, with the atoms held where r²SCAN+rVV10 left them after a search in PBEsol, and corrected for its size", "program": "VASP 6.6.1, with our DFT code for the band gap and the permittivities, and pydefect 0.10.1 for the correction", "known_error": "This sort of defect wasn't checked systematically, but donors' levels deeper than 0.1 eV were 0.3 eV from measured ones on average, and anion vacancies' 0.5 eV; those tests had no host whose gap r²SCAN closes."}, "notes": ["At a charge of −2 or above, the vacancy's holes can bond the anions around it in many ways. So further starting structures brought those anions together, or moved one towards the empty site. The most promising new structures, if any, were also relaxed in r²SCAN+rVV10, and count where it finds them clearly lower. A still lower one isn't ruled out."], "caution": "Some of these results are doubtful; see the notes after them.", "values": {"host_band_gap_eV": 0.3, "stable_charges": [0], "transition_levels": []}, "structure": {"cell": {"a": 13.531, "b": 4.082, "c": 5.804, "beta": 115.29}, "sites": [["Zn", "2a", 0, 0, 0], ["In", "2a", 0.3321, 0, 0.3172], ["Ge", "2a", 0.662, 0, 0.6373], ["As", "2a", 0.1545, 0, 0.8793], ["As", "2a", 0.5065, 0, 0.229], ["As", "2a", 0.8328, 0, 0.5982]], "relaxed_in": "r²SCAN+rVV10", "starting_structure": "a calculated one from the Alexandria database"}, "ground_state": {"method": "r²SCAN+rVV10", "program": "our DFT code", "energy_above_hull_meV_per_atom": 26, "magnetic_order": "none"}, "notes_on_the_results": {"notes": ["Charges from +2 to −4 were calculated, in a supercell of 48 atoms whose images lie 10.0 Å apart. There, at one mean-value k-point, away from Γ, VASP relaxed 51 defect structures with PBEsol, and then, with r²SCAN+rVV10, the best at each charge that the defect held. A relaxation stops, often at its first step in the second functional, once it is predicted to gain under 4 meV more in the first or 8 meV in the second, and that gain is counted. One that runs out of steps may have up to 50 meV left. The size correction (after Kumagai and Oba) uses a static permittivity of 14.4 to 15.1 by axis, from our DFT code's perturbation theory with r²SCAN. That functional gives this crystal next to no gap, so the permittivity is a rough one, from a coarse k-mesh that avoids the points of high symmetry.", "VASP then ran HSE06 on four of the defect's structures and on the perfect cell, with the atoms held. Those are the states that were stable in r²SCAN or might become so, and the hybrid hasn't tested any other charge. The valence-band top is the perfect cell's highest level, moved by r²SCAN's step from its k-point to the true top, and the gap of 0.3 eV is HSE06's by our DFT code.", "The defect is neutral at every Fermi level, with no level found in the gap. No positive state was found to be stable in the gap (though the crossing (+2/0) lies only 0.01 eV inside the valence band). No negative state was found to be stable in the gap (though the crossing (0/−1) lies only 0.49 eV inside the conduction band).", "Counting from the valence-band top, the study from r²SCAN+rVV10's energies, in the same gap, has no level in the gap.", "At a charge of 0, one As atom nearby moves 2.3 Å, into the empty site, and then has 3 As at 2.45 to 2.55 Å.", "At a charge of 0 it has in effect become As on Ge's site beside a vacancy of As. No barrier to that change was calculated, so a plain vacancy may persist, with other levels. Only the nearest neighbours are listed, so longer bonds may be left out.", "In r²SCAN+rVV10 the crystal's bands meet or nearly do, so its step to the valence-band top is rough.", "The remaining notes are on the crystal's structure and ground state.", "The ground state's bands, in r²SCAN+rVV10, touch or overlap only slightly, and that functional can close a real gap."]}, "run_times": {"this_property": ["Our DFT code, r²SCAN single point, 2 runs (6 atoms): 9 s (64 k-points) and 33 s (576 k-points) on 4 vCPUs.", "Our DFT code, r²SCAN single point with band energies, 2 runs (6 atoms, 320 k-points): 16 s (bands at 414 k-points) and 26 s (bands at 1,353 k-points) on 16 vCPUs (AMD EPYC).", "Our DFT code, r²SCAN single point with band energies, 2 runs (6 atoms): 9 s (135 k-points, bands at 4 k-points) and 12 s (320 k-points, bands at 15 k-points) on 4 vCPUs (AMD EPYC).", "Our DFT code, HSE06 single point with band energies, 4 runs (6 atoms, 135 k-points): from 96 s (bands at 4 k-points) to 2.7 min (bands at 6 k-points) on 16 vCPUs (AMD EPYC), summing to 9.1 min.", "Our DFT code, r²SCAN DFPT permittivity and Born charges with their ground state (6 atoms, 72 k-points): 81 s on 16 vCPUs (AMD EPYC).", "Our DFT code, r²SCAN DFPT Γ-point phonons with their ground state (6 atoms, 72 k-points): 6.0 min on 16 vCPUs (AMD EPYC).", "pydefect, finite-size charge corrections, 50 runs: 1 to 4 s each on 4 vCPUs, summing to 1.9 min.", "Its runs, timed or not, include those on the perfect crystal, and the semilocal search for the defect's structures."]}}